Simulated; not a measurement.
{"formula": "CaPdAg", "space_group": "Imma", "property": "orbital make-up of the electronic states", "method": {"name": "r²SCAN, with Löwdin's projections of the states", "program": "our DFT code", "known_error": "In our tests on 61 crystals, our DFT code and VASP agreed within 0.05 eV on a centre and 1 point on a share nine times in ten, but another choice of orbitals often changes a share by 10 to 60% of itself, and typically moves a centre by 0.1 eV, or by 0.3 for an early metal's d and 0.7 for a metal's p."}, "notes": ["Our DFT code projects the states on free atoms' orbitals, made orthogonal by Löwdin's method, and our own script averages over energy, so counts and shares are approximate.", "A shell's centre is the mean energy of the middle 80% of its filled states, over all its element's atoms, and its marks are the means around their 10% and 90% points. Its count includes its share of the bonds, so a formally empty shell has one too.", "Energies are from the Fermi level, and states are counted down to −12 eV. A shell may have gaps between its marks, so its centre is a mean and needn't be a level. Weight in a distant band can pull a mark far out, and the centre too.", "Densities of states are of both spins, and are converged to about 5%, except beside narrow peaks and in dips. Those at the Fermi level are averaged over about 0.1 eV, so beside a steep edge they take in its tail.", "The empty d shell of Ca is projected on for the shares, and not for the counts.", "The d shell of Ca is wide enough to take in part of the neighbours' states, so its weight at the Fermi level can be too high."], "caution": "Some of these results are doubtful; see the notes after them.", "structure": {"cell": {"a": 5.476, "b": 5.651, "c": 7.809}, "sites": [["Ca", "4e", 0, 0.25, 0.6278], ["Pd", "4a", 0, 0, 0], ["Ag", "4c", 0.25, 0.25, 0.25]], "relaxed_in": "r²SCAN", "starting_structure": "a calculated one from the Alexandria database"}, "values": {"filled_shells": {"Pd 4d": {"electrons_per_atom": 9.6, "centre_eV": -2.72, "lower_mark_eV": -4.4, "upper_mark_eV": -1.7}, "Ag 4d": {"electrons_per_atom": 9.9, "centre_eV": -5.15, "lower_mark_eV": -6.0, "upper_mark_eV": -3.6}}, "states_at_the_fermi_level_per_eV_per_atom": 0.31, "mean_states_per_eV_per_atom_in_ranges_from_the_fermi_level": {"−1.5 to 0 eV": 0.35, "−0.3 to 0 eV": 0.32, "0 to 0.3 eV": 0.36, "0 to 1.5 eV": 0.53}, "shares_at_the_fermi_level_percent": {"Ca 3d": 26, "Pd 4d": 14, "Ag 4d": 4, "the rest": 56}, "states_at_the_fermi_level_per_eV_per_atom_of_its_element": {"Ca 3d": 0.25, "Pd 4d": 0.13, "Ag 4d": 0.039}}, "ground_state": {"method": "r²SCAN", "program": "our DFT code", "energy_above_hull_meV_per_atom": 8, "magnetic_order": "none"}, "notes_on_the_results": {"notes": ["Within 1.5 eV of the Fermi level the density of states, per eV and atom and averaged over about 0.1 eV, is highest (0.69) at +1.25 eV. Within 1.5 eV of the Fermi level it is lowest (0.30) at −1.25 eV.", "The rest of the states lies in shells that aren't named, such as most elements' outer s, or in no orbital, as between the atoms. At the Fermi level it is so large that the named shells are a poor description. Most metals' empty p shells aren't projected on, so their neighbours' counts and shares take in part of that weight."]}, "run_times": {"this_property": ["Our DFT code, r²SCAN single point with density of states, 2 runs (6 atoms, 8×8×8 k-mesh, 15×15×15 k-mesh for the density of states): 14 to 19 s each on 16 vCPUs (AMD EPYC).", "Of these, the runs added for the analysis of the shells (methods run: r²SCAN) used 5.1 vCPU-minutes.", "Of these, the runs added for the analysis of the Fermi level (methods run: r²SCAN) used 3.7 vCPU-minutes.", "A calculation may also rest on runs that weren't added for it."]}}